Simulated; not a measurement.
{"formula": "LiCa2CoN2", "space_group": "P4_2/mnm", "property": "relaxed structure and formation energy", "method": {"name": "r²SCAN", "program": "dft", "known_error": "On compounds other than oxides and halides in our tests, it missed measured formation enthalpies by 0.06 eV per atom and volumes by 1.6% on average. Its competing phases and elements may have used any of our builds. Put on one zero, their energies agreed within 0.13 meV per atom in nine of ten, but about one magnetic run in fifty ended in another state."}, "notes": ["A learned potential took the relaxation's first steps, and DFT finished it. No distortion of lower symmetry was looked for, except any that an order of spins or orbitals brings, so the crystal may be unstable against one.", "The hull is built from a list of measured and predicted phases of these elements, in the same method. Most of those were relaxed by a learned potential and then loosely by DFT, which in a few left the potential's cell as it was.", "In our tests the cohesive energies of 22 transition metals missed by 0.4 eV per atom on average, and a compound carries its elements' errors in proportion.", "Our list of phases has no other structure of this formula, so none was compared.", "r²SCAN can choose the wrong magnetic order, or give one to a crystal that really has none."], "caution": "Some of these results are doubtful; see the notes after them.", "structure": {"cell": {"a": 5.231, "c": 6.7}, "sites": [["Li", "2a", 0, 0, 0], ["Ca", "4d", 0, 0.5, 0.25], ["Co", "2b", 0, 0, 0.5], ["N", "4f", 0.26, 0.26, 0]], "relaxed_in": "r²SCAN", "before_relaxation": {"source": "a guess, made by putting other elements into another crystal's structure, and relaxing or resizing it with learned potentials", "space_group": "P4_2/mnm", "cell": {"a": 5.246, "c": 6.706}, "sites": [["Li", "2a", 0, 0, 0], ["Ca", "4d", 0, 0.5, 0.25], ["Co", "2b", 0, 0, 0.5], ["N", "4f", 0.2602, 0.2602, 0]]}}, "values": {"formation_energy_eV_per_atom": -0.785, "energy_above_hull_meV_per_atom": 0, "cohesive_energy_eV_per_atom": 4.13, "band_gap_eV": 0.91, "gap_is_direct": false, "least_direct_gap_eV": 1.06, "density_g_per_cm3": 3.15, "volume_Å3_per_atom": 15.28, "magnetic_order": "ferromagnetic", "kind_of_order_is_decided_in_this_method": true, "net_moment_μB_per_formula_unit": 2.0, "dimensions_of_bonding": 3, "is_polar": false, "nearest_neighbours_Å": {"Co–N": 1.78, "Li–N": 1.92, "Ca–N": 2.5}, "neighbours": {"Li": "2 N at 1.92 Å (180° apart)", "Ca": "4 N at 2.50 Å [CaN₄ tetrahedron, angles 96 to 117°]", "Co": "2 N at 1.78 Å (180° apart)", "N": "1 Co at 1.78 Å, 1 Li at 1.92 Å and 4 Ca at 2.50 Å [NCoLiCa₄ octahedron, angles 84 to 96°]"}, "shortest_distances_of_other_pairs_Å": {"Li–Ca": 3.11, "Ca–Co": 3.11, "Li–Co": 3.35, "Ca–Ca": 3.35}, "lowest_mixture_of_other_formulas": [{"formula": "CaCoN", "space_group": "P4_2/mmc", "share_of_atoms": 0.5, "formation_energy_eV_per_atom": -0.709, "structure_is_by_analogy": true}, {"formula": "LiCaN", "space_group": "Pnma", "share_of_atoms": 0.5, "formation_energy_eV_per_atom": -0.776, "structure_is_from": "the Materials Project"}], "energy_above_that_mixture_meV_per_atom": -42}, "notes_on_the_results": {"notes": ["Through its 4 N, Ca shares edges with 2 Ca, and corners with 8 Ca (Ca–N–Ca 96 to 177°). That count leaves out Li and Co.", "The formation energy is relative to bcc Li, fcc Ca, ferromagnetic fcc Co (lower in r²SCAN than its usual form) and N₂ molecules.", "The relaxed crystal is itself among the listed phases, one built by analogy with a form of LiSr₂CoN₂.", "The band gap is indirect, from M to a point near k = (0.07, 0.07, 0). Both edges of the gap belong to the minority spin. The least direct gap within one spin lies at a point near k = (0.07, 0.07, 0). Here k is in the reciprocal axes of the conventional cell.", "Without a U, the gap in r²SCAN of a compound with moments on an open d shell can be several times too narrow."]}, "run_times": {"relaxation_and_ground_state": ["The learned potential PET-OMat, first guess at the structure, which DFT may not use (12 atoms): 7 s on 4 vCPUs (Intel Xeon).", "r²SCAN single point, 12 runs: from 12 s (12 atoms, 108 k-points, spin-polarised, light settings) to 59 s (24 atoms, 48 k-points, spin-polarised, light settings) on 4 vCPUs (Intel Xeon), summing to 6.0 min.", "r²SCAN single point, 4 runs (spin-polarised): from 15 s (24 atoms, 54 k-points, light settings) to 70 s (48 atoms, 64 k-points) on 16 vCPUs (Intel Xeon), summing to 2.8 min.", "r²SCAN relaxation (12 atoms, 96 k-points, spin-polarised, 6 steps): 11 s on 16 vCPUs (Intel Xeon).", "r²SCAN single point with band energies (12 atoms, 256 k-points, bands at 85 k-points, spin-polarised): 14 s on 16 vCPUs (Intel Xeon).", "r²SCAN single point with band energies (12 atoms, 256 k-points, bands at 11 k-points, spin-polarised): 36 s on 4 vCPUs (Intel Xeon).", "Together these used 79 vCPU-minutes."]}}